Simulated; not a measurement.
{"formula": "NaUTiS4", "space_group": "Imma", "property": "band gap", "method": {"name": "HSE06, without phonons or spin–orbit coupling", "program": "dft", "known_error": "We have no test on such magnets, and in our tests on four magnetic dioxides of actinides HSE06 missed the measured gap by 0.3 eV on average."}, "notes": ["The least direct gap is taken within one spin.", "HSE06's band edges were sought on its k-mesh, at points where the ground state's bands lie at or near their edges, and where its own levels pointed to a narrower gap. So a place that symmetry doesn't fix is usually taken from those bands, and is only rough.", "HSE06 can hold up moments and open a false gap in a compound that is really a metal, as many with one d electron or a mixed valence are.", "HSE06 with spin–orbit coupling isn't set up here for magnets.", "Spin–orbit coupling, which is left out, splits a partly filled f shell, and may change this gap markedly.", "Coordinates of k are in the reciprocal axes of the conventional cell.", "The remaining notes are on the crystal's structure and ground state.", "A partly filled 5f shell has several states in r²SCAN, and a calculation can end in one that is up to 0.1 eV per atom above the lowest, with another gap and another ranking of the magnetic orders.", "The ground state's moments on uranium are the spins alone, without the orbital moments that spin–orbit coupling brings. The real moments on uranium, and their order, may be quite different, or they may vanish.", "r²SCAN puts the filled 5f levels of uranium too high and the empty ones too low, which can close a gap, and then makes its magnetic order unreliable.", "Without a U, r²SCAN can turn an insulating sulfide or selenide with moments into a metal, as r²SCAN did GaV₄S₈ in our tests, though most such metals had no gap in HSE06 either.", "r²SCAN can give a metal moments that are too large, or that the real one lacks, and can choose the wrong order."], "caution": "Some of these results are doubtful; see the notes after them.", "values": {"band_gap_eV": 1.53, "gap_type": "indirect", "valence_top_at": "near k = (0.57, 0.06, 0)", "conduction_bottom_at": "zone-boundary point k = (0, 0.5, 0.5)", "least_direct_gap_eV": 1.7, "least_direct_gap_at": "near k = (0.25, 0, 0.75)", "band_gap_with_spin_orbit_eV": null}, "structure": {"cell": {"a": 7.398, "b": 8.326, "c": 10.669}, "sites": [["Na", "4e", 0, 0.25, 0.6531], ["U", "4a", 0, 0, 0], ["Ti", "4c", 0.25, 0.25, 0.25], ["S", "8h", 0, 0.0479, 0.251], ["S", "8i", 0.2351, 0.25, 0.0151]], "relaxed_in": "r²SCAN", "starting_structure": "a calculated one from the Alexandria database"}, "ground_state": {"method": "r²SCAN", "program": "dft", "energy_above_hull_meV_per_atom": 64, "band_gap_eV": 0.0, "band_gap_with_spin_orbit_eV": 0.0, "magnetic_order": "ferromagnetic"}, "notes_on_the_results": {"notes": ["Both edges belong to the majority spin.", "HSE06's state is the lower of two that were found with the d or f orbitals filled differently, by 20 meV per atom.", "The structure was relaxed as a metal's, since r²SCAN leaves it no gap."]}, "run_times": {"this_property": ["HSE06 single point with band energies (14 atoms, 4×4×4 k-mesh, bands at 6 k-points, spin-polarised): 22 min on 16 vCPUs (Intel Xeon).", "HSE06 single point with band energies (14 atoms, 4×4×4 k-mesh, bands at 6 k-points, spin-polarised): 4.8 min on 32 vCPUs (AMD EPYC).", "PBEsol+U single point, 2 runs (14 atoms, 2×2×2 k-mesh, spin-polarised): 7 to 17 s each on 4 vCPUs (AMD EPYC).", "PBEsol+U search for the lowest filling of the orbitals (14 atoms, 2×2×2 k-mesh, spin-polarised, light settings): 2.8 min on 4 vCPUs (AMD EPYC).", "Together these used 8.6 vCPU-hours."]}}